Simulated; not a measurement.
{"formula": "Tl3CaCu2F9", "space_group": "P-3m1", "property": "relaxed structure and formation energy", "method": {"name": "r²SCAN", "program": "our DFT code", "known_error": "On oxides and halides in our tests, it missed measured formation enthalpies by 0.07 eV per atom and volumes by 1% on average. Its competing phases and elements may have used any of our builds. Put on one zero, their energies agreed within 0.13 meV per atom in nine of ten, but about one magnetic run in fifty ended in another state."}, "notes": ["A learned potential took the relaxation's first steps, and DFT finished it. No distortion of lower symmetry was looked for, except any that an order of spins or orbitals brings, so the crystal may be unstable against one.", "The values with spin–orbit coupling rest on a further run, with no atom moved and the spins started along c. All the others leave it out. In our tests on six compounds, our DFT code and VASP differed by 0.01 eV per atom on average in the coupling's effect on the formation energy.", "The hull is built from a list of measured and predicted phases of these elements, in the same method. Most of those were relaxed by a learned potential and then loosely by DFT, which in a few left the potential's cell as it was.", "In our tests the cohesive energies of 22 transition metals missed by 0.4 eV per atom on average, and a compound carries its elements' errors in proportion.", "Without spin–orbit coupling, which lowers free atoms of Tl, Pb, Bi and Po, the cohesive energy is too high.", "A label such as Tl1 counts that element's sites, in the structure's order.", "The formation energy is relative to hcp Tl, fcc Ca, fcc Cu and F₂ molecules.", "Our list of phases has no other structure of this formula, so none was compared.", "Without a U, r²SCAN can turn an insulating oxide or halide with moments into a metal.", "r²SCAN can give a metal moments that are too large, or that the real one lacks, and can choose the wrong order."], "caution": "Some of these results are doubtful; see the notes after them.", "structure": {"cell": {"a": 5.925, "c": 7.311}, "sites": [["Tl", "1a", 0, 0, 0], ["Tl", "2d", "1/3", "2/3", 0.3231], ["Ca", "1b", 0, 0, 0.5], ["Cu", "2d", "1/3", "2/3", 0.8451], ["F", "3e", 0.5, 0, 0], ["F", "6i", 0.1745, 0.8255, 0.683]], "relaxed_in": "r²SCAN", "before_relaxation": {"source": "a calculated one from the Alexandria database", "space_group": "P-3m1", "cell": {"a": 6.024, "c": 7.416}, "sites": [["Tl", "1a", 0, 0, 0], ["Tl", "2d", "1/3", "2/3", 0.3219], ["Ca", "1b", 0, 0, 0.5], ["Cu", "2d", "1/3", "2/3", 0.8434], ["F", "3e", 0.5, 0, 0], ["F", "6i", 0.1739, 0.8261, 0.6819]]}}, "values": {"formation_energy_eV_per_atom": -2.33, "energy_above_hull_meV_per_atom": 47, "cohesive_energy_eV_per_atom": 3.93, "band_gap_eV": 0.0, "states_at_fermi_level_per_eV_per_atom": 0.1, "unenhanced_sommerfeld_coefficient_mJ_per_K2_per_mol_of_atoms": 0.23, "density_g_per_cm3": 7.11, "volume_Å3_per_atom": 14.82, "magnetic_order": "ferromagnetic", "kind_of_order_is_decided_in_this_method": false, "net_moment_μB_per_formula_unit": 2.0, "formation_energy_with_spin_orbit_eV_per_atom": -2.29, "band_gap_with_spin_orbit_eV": 0.0, "states_at_fermi_level_with_spin_orbit_per_eV_per_atom": 0.1, "dimensions_of_bonding": 3, "is_polar": false, "nearest_neighbours_Å": {"Cu–F": 2.02, "Ca–F": 2.24, "Tl–F": 2.92}, "neighbours": {"Tl1": "12 F (6 at 2.93 and 6 at 2.96 Å) [TlF₁₂ cuboctahedron]", "Tl2": "12 F (3 at 2.92, 6 at 2.96 and 3 at 3.10 Å) [TlF₁₂ cuboctahedron]", "Ca": "6 F at 2.24 Å [CaF₆ octahedron]", "Cu": "6 F (3 at 2.02 and 3 at 2.05 Å) [CuF₆ octahedron]", "F1": "2 Cu at 2.05 Å (180° apart) and 4 Tl (2 at 2.92 and 2 at 2.96 Å)", "F2": "1 Cu at 2.02 Å, 1 Ca at 2.24 Å and 4 Tl (1 at 2.93, 2 at 2.96 and 1 at 3.10 Å)"}, "shortest_distances_of_other_pairs_Å": {"Tl–Cu": 3.49, "Tl–Ca": 3.66}, "lowest_mixture_of_other_formulas": [{"formula": "Tl2CuF4", "space_group": "Cmce", "share_of_atoms": 0.467, "formation_energy_eV_per_atom": -1.911, "structure_is_from": "our own calculations"}, {"formula": "TlCuF3", "space_group": "I4/mcm", "share_of_atoms": 0.333, "formation_energy_eV_per_atom": -1.91, "structure_is_from": "our own calculations"}, {"formula": "CaF2", "space_group": "Fm-3m", "share_of_atoms": 0.2, "formation_energy_eV_per_atom": -4.245, "structure_is_from": "the Materials Project"}], "energy_above_that_mixture_meV_per_atom": 47}, "notes_on_the_results": {"notes": ["The states at the Fermi level are averaged over about 0.1 eV. Its bands overlap so little that this average may be what gives it most of them, so they and the Sommerfeld coefficient are only rough.", "Through its 12 F, Tl1 shares faces with 6 Tl, 2 Ca and 6 Cu, and corners with 12 Tl. Through its 12 F, Tl2 shares faces with 6 Tl, 3 Ca and 5 Cu, and corners with 12 Tl. Through its 6 F, Ca shares faces with 8 Tl, and corners with 6 Cu. Through its 6 F, Cu shares faces with 8 Tl, and corners with 3 Ca and 3 Cu (Cu–F–Cu 180°).", "The magnetic order is undecided, since the lowest states are too close to rank with confidence.", "The Cu ions lie on a symmetry axis and, by a rough count from the net moment, may have their d level partly filled, and no run started from a Jahn–Teller distortion that alternates from ion to ion. So r²SCAN could have missed a gap that needs such a distortion, or an order of the orbitals or charges.", "Any gap is under 0.05 eV, as the valence and conduction bands touch or nearly do.", "With spin–orbit coupling it has no gap, as the valence and conduction bands, of both spins together, touch. Without it there is none, as they overlap by at least 0.02 eV."]}, "run_times": {"relaxation_and_ground_state": ["The learned potential PET-MAD, first guess at the structure, which DFT may not use (15 atoms): 17 s on 4 vCPUs (AMD EPYC).", "Our DFT code, r²SCAN single point, 4 runs (15 atoms): from 17 s (144 k-points, light settings) to 48 s (144 k-points, spin-polarised, light settings) on 4 vCPUs (Intel Xeon), summing to 1.9 min.", "Our DFT code, r²SCAN single point, 12 runs (spin-polarised): from 12 s (15 atoms, 288 k-points) to 67 s (60 atoms, 96 k-points, light settings) on 16 vCPUs (Intel Xeon), summing to 6.0 min.", "Our DFT code, r²SCAN relaxation (15 atoms, 100 k-points, spin-polarised, 5 steps): 15 s on 16 vCPUs (Intel Xeon).", "Our DFT code, r²SCAN single point with band energies, 4 runs (15 atoms, 486 k-points, spin-polarised): from 15 s (bands at 5 k-points) to 2.2 min (bands at 396 k-points) on 16 vCPUs (Intel Xeon), summing to 3.8 min.", "Our DFT code, r²SCAN single point with density of states (15 atoms, 100 k-points, 800-point k-mesh for the density of states, spin-polarised): 31 s on 16 vCPUs (Intel Xeon).", "Our DFT code, r²SCAN+SOC single point with density of states (15 atoms, 100 k-points, 800-point k-mesh for the density of states): 4.5 min on 16 vCPUs (Intel Xeon).", "Our DFT code, r²SCAN+SOC single point with band energies (15 atoms, 100 k-points, bands at 13 k-points): 29 s on 16 vCPUs (Intel Xeon).", "Together these used 4.3 vCPU-hours."]}}